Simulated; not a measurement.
{"formula": "C2H3CuN4S", "space_group": "P2_1/c", "property": "relaxed structure and formation energy", "method": {"name": "r²SCAN+rVV10", "program": "dft", "known_error": "On molecular and organic crystals with hydrogen in our tests, none with a Hubbard U, it put 14 formation energies 0.1 eV per atom below their measured enthalpies, and made volumes 5% too small, on average. Its competing phases and elements may have used any of our builds. Put on one zero, their energies agreed within 0.13 meV per atom in nine of ten, but about one magnetic run in fifty ended in another state."}, "notes": ["The hull is built from a list of measured and predicted phases of these elements, in the same method. Most of those were relaxed by a learned potential and then loosely by DFT, which in a few left the potential's cell as it was.", "In our tests the cohesive energies of 22 transition metals missed by 0.4 eV per atom on average, and a compound carries its elements' errors in proportion.", "The formation energy leaves out zero-point energy, which matters with so much hydrogen.", "An organic compound can lie far above the hull and still keep, since its bonds change only over high barriers.", "The groups are judged by their atoms' distances, and leave out bonds to metals.", "A label such as C1 counts that element's sites, in the structure's order.", "The formation energy is relative to fcc Cu, graphite, N₂ molecules, H₂ molecules and orthorhombic S₈.", "Another structure of this formula may hold other molecules, as an isomer does, and then isn't a form of the same compound.", "r²SCAN+rVV10 puts Cu's and Ag's filled d levels too high, so such a compound's gap is typically 0.6 to 1.1 eV too narrow, and can close."], "structure": {"cell": {"a": 7.529, "b": 6.457, "c": 10.766, "beta": 117.52}, "sites": [["Cu", "4e", 0.0085, 0.0929, 0.1583], ["C", "4e", 0.2134, 0.0156, 0.4648], ["C", "4e", 0.4313, 0.6934, 0.6193], ["N", "4e", 0.0738, 0.1892, 0.9168], ["N", "4e", 0.1214, 0.1497, 0.359], ["N", "4e", 0.1345, 0.2299, 0.0509], ["N", "4e", 0.223, 0.0847, 0.5841], ["H", "4e", 0.33, 0.6835, 0.6656], ["H", "4e", 0.447, 0.1991, 0.3228], ["H", "4e", 0.4925, 0.5408, 0.6186], ["S", "4e", 0.2963, 0.7244, 0.9389]], "relaxed_in": "r²SCAN+rVV10", "before_relaxation": {"source": "a measured one from the Crystallography Open Database", "space_group": "P2_1/c", "cell": {"a": 7.807, "b": 6.49, "c": 10.879, "beta": 117.15}, "sites": [["Cu", "4e", 0.0183, 0.0881, 0.1607], ["C", "4e", 0.2124, 0.0155, 0.4658], ["C", "4e", 0.4305, 0.6961, 0.6176], ["N", "4e", 0.0716, 0.1957, 0.9168], ["N", "4e", 0.1203, 0.1451, 0.3598], ["N", "4e", 0.1308, 0.2335, 0.0484], ["N", "4e", 0.2212, 0.0841, 0.5832], ["H", "4e", 0.3585, 0.7293, 0.6667], ["H", "4e", 0.4475, 0.2346, 0.3402], ["H", "4e", 0.4509, 0.5499, 0.6206], ["S", "4e", 0.2978, 0.7219, 0.94]]}}, "values": {"formation_energy_eV_per_atom": 0.1, "energy_above_hull_meV_per_atom": 314, "cohesive_energy_eV_per_atom": 4.34, "band_gap_eV": 2.45, "gap_is_direct": false, "least_direct_gap_eV": 2.52, "density_g_per_cm3": 2.56, "volume_Å3_per_atom": 10.55, "magnetic_order": "none", "covalent_groups_of_non_metals_per_formula_unit": {"C2H3N4S": 1}, "dimensions_of_bonding": 2, "is_polar": false, "nearest_neighbours_Å": {"C–H": 1.09, "N–N": 1.32, "C–N": 1.33, "C–S": 1.74, "Cu–N": 1.96}, "neighbours": {"Cu": "3 N (1 at 1.96, 1 at 1.97 and 1 at 2.01 Å) and 1 S at 2.35 Å [CuN₃S, with angles of 98 to 121°]", "C1": "2 N at 1.33 and 1.34 Å (112° apart) and 1 S at 1.74 Å", "C2": "3 H at 1.09 Å and 1 S at 1.81 Å", "N1 and N3": "2 N at 1.32 to 1.34 Å (109 to 110° apart) and 1 Cu at 1.97 to 2.01 Å", "N2": "1 C at 1.34 Å, 1 N at 1.34 Å (C–N–N 105°) and 1 Cu at 1.96 Å", "N4": "1 C at 1.33 Å and 1 N at 1.34 Å (C–N–N 104°)", "H1, H2 and H3": "1 C at 1.09 Å", "S": "2 C at 1.74 and 1.81 Å (99° apart) and 1 Cu at 2.35 Å"}, "shortest_distances_of_other_pairs_Å": {"Cu–Cu": 3.56}, "lowest_mixture_of_other_formulas": [{"formula": "C3H6N6", "space_group": "P2_1/c", "share_of_atoms": 0.682, "formation_energy_eV_per_atom": -0.23}, {"formula": "CuS", "space_group": "R-3m", "share_of_atoms": 0.182, "formation_energy_eV_per_atom": -0.291, "structure_is_from": "our own calculations"}, {"formula": "N2", "space_group": "P4_2/mnm", "share_of_atoms": 0.091, "formation_energy_eV_per_atom": -0.047, "structure_is_from": "the Materials Project"}, {"formula": "C", "share_of_atoms": 0.045}], "energy_above_that_mixture_meV_per_atom": 314}, "measured": ["Measured at an unlisted temperature: a = 7.807 Å, b = 6.490 Å, c = 10.879 Å and β = 117.15° (Liu et al., CrystEngComm, 2015; COD 7219212). The relaxed volume is 5.4% smaller. In the measured cell, the relaxed fractional coordinates put every atom but H within 0.08 Å of its measured place, and every H within 0.37 Å. A measured place of H is often rough, above all where it was found with X-rays, which hardly see H and put it too near the atom that it is bonded to.", "Measured: volume 10.87 Å³/atom (293 K, diffraction).", "Measured: volume 11.15 Å³/atom (296 K, diffraction)."], "notes_on_the_results": {"notes": ["DFT reaches this structure both by itself and after a learned potential has taken the relaxation's first steps. No distortion of lower symmetry was looked for, except any that an order of spins or orbitals brings, so the crystal may be unstable against one.", "Its volume ends 5% smaller than in the measured structure from which it began. The calculation leaves out thermal and zero-point expansion.", "The strongest bonds, judged by their lengths, form layers, and the shortest contact between those is H–H at 2.66 Å. Between atoms other than H it is C–N at 3.13 Å.", "Another structure of this formula, a measured one (COD 8107007) in space group P2_1/c too but with its atoms arranged differently, lies 28 meV per atom below the crystal. That structure has a formation energy of 0.072 eV per atom and 10.3 Å³ per atom, and is listed with 44 atoms in its primitive cell. On its own mesh of k-points, that structure's gap is 2.2 eV in r²SCAN+rVV10.", "The CuS in the mixture lies 8 meV per atom below a measured form, which is in space group P6_3/mmc (COD 9009723).", "No moments survive from a start with parallel spins.", "The band gap is indirect, from the zone-boundary point k = (0.5, 0, 0) to a point near k = (0, 0.08, 0). The least direct gap lies at the zone-boundary point k = (0.5, 0, 0). Here k is in the reciprocal axes of the conventional cell."]}, "run_times": {"relaxation_and_ground_state": ["The learned potential PET-MAD, first guess at the structure, which DFT may not use (44 atoms): 23 s on 4 vCPUs (AMD EPYC).", "r²SCAN+rVV10 single point, 2 runs (44 atoms, 24 k-points, spin-polarised): 12 to 17 s each on 16 vCPUs (AMD EPYC).", "r²SCAN+rVV10 relaxation, 4 runs (44 atoms): from 17 s (12 k-points, 11 steps) to 30 s (24 k-points, 12 steps) on 16 vCPUs (AMD EPYC), summing to 83 s.", "r²SCAN+rVV10 single point with band energies, 3 runs (44 atoms, 24 k-points): from 9 s (bands at 9 k-points) to 23 s (bands at 76 k-points) on 16 vCPUs, summing to 42 s.", "Together these used 43 vCPU-minutes."]}}